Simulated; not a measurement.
{"formula": "Na4LiPa3Te8", "space_group": "R-3m", "property": "magnetic ground state among collinear orders", "method": {"name": "r²SCAN+rVV10", "program": "dft", "known_error": "On compounds of Ce, Yb and the actinides in our tests, it told rightly whether a magnet has a net moment or is an antiferromagnet in 29 of 41, and gave moments to 30 of 43 that have no magnetic order. Its competing phases and elements may have used any of our builds. Put on one zero, their energies agreed within 0.13 meV per atom in nine of ten, but about one magnetic run in fifty ended in another state."}, "notes": ["The moments are spins alone, and a site's is that within a sphere whose radius is about 0.4 of its atom's shortest bond.", "A label such as Te1 counts that element's sites, in the structure's order.", "The values with spin–orbit coupling rest on a further run, with no atom moved and the spins started along c. All the others leave it out.", "The polarisation is averaged over about 0.1 eV.", "Few compounds of Pa have been made, so a missing competing phase is likelier than usual.", "A partly filled 5f shell has several states in r²SCAN, and a calculation can end in one that is up to 0.1 eV per atom above the lowest, with another gap and another ranking of the magnetic orders. In our tests, r²SCAN's volumes for metals with moments on uranium, plutonium or americium ran from 6% too small to 15% too large.", "r²SCAN+rVV10 can give a metal moments that are too large, or that the real one lacks, and can choose the wrong order."], "caution": "Some of these results are doubtful; see the notes after them.", "structure": {"cell": {"a": 8.813, "c": 22.346}, "sites": [["Na", "3a", 0, 0, 0], ["Na", "9e", 0.5, 0, 0], ["Li", "3b", 0, 0, 0.5], ["Pa", "9d", 0.5, 0, 0.5], ["Te", "6c", 0, 0, 0.2478], ["Te", "18h", 0.1662, 0.8338, 0.5783]], "relaxed_in": "r²SCAN+rVV10", "starting_structure": "a calculated one from the Alexandria database"}, "values": {"magnetic_order": "ferromagnetic", "kind_of_order_is_decided_in_this_method": false, "net_moment_μB_per_formula_unit": 4.0, "magnetisation_T": 0.093, "site_moments_μB": {"Pa": 1.21, "Te1": -0.04, "Te2": -0.04}, "spin_polarisation_at_fermi_level_percent": 100, "whole_band_gap_of_the_insulating_spin_eV": 1.83, "with_spin_orbit": {"sizes_of_spin_moments_μB": {"Pa": 1.1}, "net_spin_moment_μB_per_formula_unit": 3.76}, "without_it_on_the_same_k_points": {"sizes_of_spin_moments_μB": {"Pa": 1.21}, "net_spin_moment_μB_per_formula_unit": 4.0}, "list_of_orders": [{"order": "parallel spins", "energy_meV_per_magnetic_atom": 0}, {"order": "spins opposed in none of the Pa–Pa pairs at 4.41 Å and all at 7.87 Å", "energy_meV_per_magnetic_atom": 2.6}, {"order": "spins opposed in 2/3 of the Pa–Pa pairs at 4.41 Å and 1/3 at 7.87 Å", "energy_meV_per_magnetic_atom": 33}, {"order": "spins opposed in 1/3 of the Pa–Pa pairs at 4.41 Å and 1/6 at 7.87 Å", "energy_meV_per_magnetic_atom": 42}]}, "ground_state": {"method": "r²SCAN+rVV10", "program": "dft", "energy_above_hull_meV_per_atom": 24}, "notes_on_the_results": {"notes": ["By their coarse meshes of k-points, the list's energies can be several meV off.", "The moments on protactinium are the spins alone, without the orbital moment, which opposes the spin and is usually as large or larger. The real moments on protactinium, and their order, may be quite different, and in many such metals they vanish.", "The magnetic order is undecided, since the lowest states are too close to rank with confidence. One of them has opposed spins and no net moment, and the values are for another.", "This is the lowest state found from seven collinear starts. The list's distances and energies, per Pa, are from rougher runs with fewer k-points, on the structure relaxed from parallel spins. With the full k-points, and relaxed only where that promised a gain, the best other state lies 1.5 meV per Pa higher. The list leaves out further states, from +42 up.", "It is a half-metal, with its gap in the minority spin. DFT can miss strong correlation in the 5f bands of protactinium, so the real states at the Fermi level may be quite different.", "Spin–orbit coupling takes the ground state's density of states at the Fermi level from 0.46 to 0.59 per eV per atom."]}}